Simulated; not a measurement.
{"formula": "K5Pu3O12", "space_group": "P-62m", "property": "magnetic ground state among collinear orders", "method": {"name": "r²SCAN+U (U = 1 eV on Pu)", "program": "dft", "known_error": "Our tests don't give its error for the magnetic order of a compound of Np or Pu, and it can choose the wrong order, or give one to a crystal that really has none."}, "notes": ["The moments are spins alone, and a site's is that within a sphere whose radius is about 0.4 of its atom's shortest bond.", "A label such as O1 counts that element's sites, in the structure's order.", "The values with spin–orbit coupling rest on a further run, with no atom moved and the spins started along c. All the others leave it out. A small change in an actinide's spin doesn't show that the coupling matters little.", "The polarisation is averaged over about 0.1 eV.", "The moments on plutonium are the spins alone, without the orbital moment, which opposes the spin and is usually as large or larger. The real moments on plutonium, and their order, may be quite different, or they may vanish."], "caution": "Some of these results are doubtful; see the notes after them.", "values": {"magnetic_order": "ferromagnetic", "kind_of_order_is_decided_in_this_method": false, "net_moment_μB_per_formula_unit": 5.0, "magnetisation_T": 0.17, "site_moments_μB": {"Pu": 1.65, "O1": -0.12, "O2": -0.12, "O3": -0.1}, "spin_polarisation_at_fermi_level_percent": 100, "whole_band_gap_of_the_insulating_spin_eV": 2.07, "with_spin_orbit": {"sizes_of_spin_moments_μB": {"Pu": 1.51}, "net_spin_moment_μB_per_formula_unit": 4.67}, "without_it_on_the_same_k_points": {"sizes_of_spin_moments_μB": {"Pu": 1.65}, "net_spin_moment_μB_per_formula_unit": 5.0}, "list_of_orders": [{"order": "parallel spins", "energy_meV_per_magnetic_atom": 0}, {"order": "spins opposed in none of the Pu–Pu pairs at 3.47 Å, 1/3 at 6.09 Å and 2/3 at 6.30 Å", "energy_meV_per_magnetic_atom": 0.1}, {"order": "spins opposed in none of the Pu–Pu pairs at 3.47 Å, 2/3 at 6.09 Å and none at 6.30 Å", "energy_meV_per_magnetic_atom": 0.2}, {"order": "spins opposed in none of the Pu–Pu pairs at 3.47 Å, 2/3 at 6.09 Å and 2/3 at 6.30 Å", "energy_meV_per_magnetic_atom": 0.2}, {"order": "spins opposed in all of the Pu–Pu pairs at 3.47 Å, none at 6.09 Å and none at 6.30 Å", "energy_meV_per_magnetic_atom": 176}]}, "structure": {"cell": {"a": 10.671, "c": 3.466}, "sites": [["K", "2c", "1/3", "2/3", 0], ["K", "3f", 0.2822, 0, 0], ["Pu", "3g", 0.6591, 0, 0.5], ["O", "3f", 0.5356, 0, 0], ["O", "3f", 0.7815, 0, 0], ["O", "6k", 0.2006, 0.7637, 0.5]], "relaxed_in": "r²SCAN+U (U = 1 eV on Pu)", "starting_structure": "a calculated one from the Alexandria database"}, "ground_state": {"method": "r²SCAN+U", "program": "dft", "energy_above_hull_meV_per_atom": 15}, "notes_on_the_results": {"notes": ["By their coarse meshes of k-points, the list's energies can be several meV off.", "The magnetic order is undecided, since the lowest states are too close to rank with confidence. One of them has opposed spins and no net moment, and the values are for another.", "This is the lowest state found from ten collinear starts. The list's distances and energies, per Pu, are from rougher runs with fewer k-points, on the structure relaxed from parallel spins. With the full k-points, and relaxed only where that promised a gain, the best other state lies 0.1 meV per Pu higher. The best other state turns over less often than the simplest orders do, as with two layers up and two down, or unevenly, as with one spin in four. Against parallel spins, the lowest of the simplest lies at +171 meV per Pu with the full k-points. The list leaves out further states, from +83 up.", "The electrons with a U may settle in several states, and this is the lowest that a search found in this cell. A run that starts from free atoms' orbitals, with high parallel spins, ends instead in another metallic state. That lies 17 meV per atom above the lowest state that a search of the orbitals finds, with both on a starting guess that a learned potential had relaxed and DFT hadn't.", "It is a half-metal, with its gap in the minority spin.", "The crystal comes out as a metal with its U, which suits insulators: a U favours moments, and an order of charges or orbitals that would open a gap can be missed."]}}